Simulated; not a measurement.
{"formula": "Ni5Zn2Sn", "space_group": "I4/mmm", "property": "plasma frequency and Fermi velocity", "method": {"name": "r²SCAN", "program": "The DFT code and BoltzTraP2 26.3.1", "known_error": "In our tests on 28 metals, its plasma frequencies missed the measured ones by 13% in the median and were mostly too high, most of all in the magnets Fe and FeSn, at 1.7 and 2.6 times the measured."}, "notes": ["BoltzTraP2 interpolated the bands from 210 irreducible k-points. The sums over the Fermi surface are at 300 K, without spin–orbit coupling. The plasma frequency is Drude's, unscreened. All electrons are taken to have one mean free path λ, which isn't calculated. Correlations that make electrons heavier are left out."], "structure": {"cell": {"a": 3.778, "c": 13.522}, "sites": [["Ni", "2a", 0, 0, 0], ["Ni", "8g", 0, 0.5, 0.1312], ["Zn", "4e", 0, 0, 0.2475], ["Sn", "2b", 0, 0, 0.5]], "relaxed_in": "r²SCAN", "starting_structure": "a calculated one from the Alexandria database"}, "values": {"plasma_frequency_eV": 4.91, "rms_fermi_velocity_1e5_m_per_s": 4.93, "resistivity_times_mean_free_path_1e-16_ohm_m2": 10.4, "lowest_plasma_frequency_eV": 4.4, "highest_plasma_frequency_eV": 5.79, "resistivity_times_mean_free_path_along_best_axis_1e-16_ohm_m2": 7.6, "resistivity_times_mean_free_path_along_worst_axis_1e-16_ohm_m2": 12.7}, "ground_state": {"method": "r²SCAN", "program": "dft", "energy_above_hull_meV_per_atom": 22, "magnetic_order": "none"}, "notes_on_the_results": {"notes": ["The plasma frequency is 4.40 eV in the ab plane and 5.79 along c, with a root mean square of 4.91. On their own k-mesh, these sums have 0.46 states per eV and atom at the Fermi level.", "The resistivity times λ is 12.7 × 10⁻¹⁶ Ω m² in the ab plane and 7.60 along c, with a harmonic mean of 10.4."]}, "run_times": {"this_property": ["r²SCAN single point with band energies, 2 runs (8 atoms, 512 k-points): 14 s (bands at 87 k-points) and 24 s (bands at 210 k-points) on 4 vCPUs (AMD EPYC).", "r²SCAN single point with band energies (8 atoms, 512 k-points, bands at 320 k-points): 10 s on 16 vCPUs (AMD EPYC).", "BoltzTraP2, band interpolation and Boltzmann transport, 2 runs (8 atoms, 7 bands): 8 s (210 irreducible k-points) and 10 s (87 irreducible k-points) on 4 vCPUs (AMD EPYC).", "Together these used 6.4 vCPU-minutes."]}}